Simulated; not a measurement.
{"formula": "NaLiPuBr6", "space_group": "P-31c", "property": "magnetic ground state among collinear orders", "method": {"name": "r²SCAN+U (U = 1 eV on Pu)", "program": "dft", "known_error": "Our tests don't give its error for the magnetic order of a compound of Np or Pu, and it can choose the wrong order, or give one to a crystal that really has none."}, "notes": ["The moments are spins alone, and a site's is that within a sphere whose radius is about 0.4 of its atom's shortest bond.", "The values with spin–orbit coupling rest on a further run, with no atom moved and the spins started along c. All the others leave it out. A small change in an actinide's spin doesn't show that the coupling matters little.", "The moments on plutonium are the spins alone, without the orbital moment, which opposes the spin and is usually as large or larger. The real moments on plutonium, and their order, may be quite different, or they may vanish."], "caution": "Some of these results are doubtful; see the notes after them.", "values": {"magnetic_order": "ferromagnetic", "kind_of_order_is_decided_in_this_method": false, "net_moment_μB_per_formula_unit": 4.0, "magnetisation_T": 0.17, "site_moments_μB": {"Pu": 4.03, "Br": -0.04}, "with_spin_orbit": {"sizes_of_spin_moments_μB": {"Pu": 3.83}, "net_spin_moment_μB_per_formula_unit": 3.87}, "without_it_on_the_same_k_points": {"sizes_of_spin_moments_μB": {"Pu": 4.03}, "net_spin_moment_μB_per_formula_unit": 4.0}, "list_of_orders": [{"order": "spins opposed in none of the Pu–Pu pairs at 6.98 Å and all at 7.66 Å", "energy_meV_per_magnetic_atom": 0.0}, {"order": "spins opposed in none of the Pu–Pu pairs at 6.98 Å and half at 7.66 Å", "energy_meV_per_magnetic_atom": 0.0}, {"order": "parallel spins", "energy_meV_per_magnetic_atom": 0}, {"order": "spins opposed in half of the Pu–Pu pairs at 6.98 Å and all at 7.66 Å", "energy_meV_per_magnetic_atom": 0.2}, {"order": "spins opposed in all of the Pu–Pu pairs at 6.98 Å and none at 7.66 Å", "energy_meV_per_magnetic_atom": 0.2}]}, "structure": {"cell": {"a": 7.016, "c": 13.07}, "sites": [["Na", "2b", 0, 0, 0], ["Li", "2c", "1/3", "2/3", 0.25], ["Pu", "2d", "2/3", "1/3", 0.25], ["Br", "12i", -0.0016, 0.3506, 0.6306]], "relaxed_in": "r²SCAN+U (U = 1 eV on Pu)", "starting_structure": "a calculated one from the Alexandria database"}, "ground_state": {"method": "r²SCAN+U", "program": "dft", "energy_above_hull_meV_per_atom": 5}, "notes_on_the_results": {"notes": ["By their coarse meshes of k-points, the list's energies can be several meV off.", "The lowest orders that were compared lie within 1 meV per magnetic atom of each other, so in this method the crystal would order only below about 10 K, if at all, unless other pairs of spins couple more strongly.", "The magnetic order is undecided, since the lowest states are too close to rank with confidence. One of them has opposed spins and no net moment, and the values are for another.", "This is the lowest state found from nine collinear starts. The list's distances and energies, per Pu, are from rougher runs with fewer k-points, on the structure relaxed from parallel spins. With the full k-points, and relaxed only where that promised a gain, the best other state lies within 0.1 meV per Pu of it. The gap depends on the order: in r²SCAN+U and on the same k-points, another state, with opposed spins and no net moment, has a gap that is 0.06 eV wider. In the rougher runs, an opposed order at +0.6 meV per Pu has a gap in r²SCAN+U that is 0.13 eV wider than parallel spins'. The list leaves out further states, from +0.2 up.", "An order of the f orbitals strains the crystal by up to 1.2% and shifts atoms by up to 0.05 Å, which is averaged out in the structure that is given.", "The electrons with a U may settle in several states, and this is the lowest that a search found in this cell. The orbitals with a U have less symmetry than the starting structure, and the atoms were free to follow. An order of f orbitals can distort a crystal far more here than it really does. A run that starts from free atoms' orbitals, with high parallel spins, ends instead in another insulating state. That lies 25 meV per atom above the lowest state that a search of the orbitals finds, with both on a starting guess that a learned potential had relaxed and DFT hadn't."]}}